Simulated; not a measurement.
{"formula": "ZnAl0.25Ga1.75O4", "space_group": "Fd-3m", "property": "random alloy", "of": {"alloy": "Zn(Al1-xGax)2O4", "x": 0.875}, "method": {"name": "r²SCAN on a special quasirandom cell of 112 atoms, at 0 K and without the entropy of mixing; the gap is HSE06's without spin–orbit coupling, self-consistent on one k-point, plus what a dense mesh adds in the end members, and with degenerate band edges averaged", "program": "The DFT code, and icet 4.0 for the arrangement"}, "notes": ["In our tests two codes' mixing energies differed by up to 1.3 meV per atom, which here would be 0.04 eV in the interaction parameter.", "The cell holds only 4 Al atoms, so it is a rough stand-in for a random alloy, above all for the bowing.", "The distances are means over each shared site's 6 nearest atoms.", "The formation energy is relative to hcp Zn, fcc Al, α-Ga and O₂ molecules.", "Our list of phases has no other structure of this formula, so none was compared.", "Coordinates of k are in the reciprocal axes of the conventional cell."], "values": {"band_gap_eV": 4.55, "band_gap_with_spin_orbit_eV": 4.55, "gap_type": "indirect", "valence_top_at": "near k = (0.56, 0.56, 0)", "conduction_bottom_at": "Γ", "least_direct_gap_eV": 4.77, "bowing_at_this_x_eV": 0.61, "end_members_gaps_in_this_structure_eV": {"ZnAl2O4": 5.99, "ZnGa2O4": 4.4}, "mixing_energy_meV_per_atom": 2.4, "interaction_parameter_eV_per_shared_site": 0.076, "formation_energy_eV_per_atom": -2.12, "density_g_per_cm3": 6.0, "volume_Å3_per_atom": 10.2, "volume_above_vegards_law_percent": 0.0, "mean_nearest_neighbour_distances_Å": {"Al–O": 1.93, "Ga–O": 1.99}}, "structure": {"origin_choice": 2, "cell": {"a": 8.297}, "sites": [["Zn", "8a", 0.125, 0.125, 0.125], [{"Al": 0.125, "Ga": 0.875}, "16d", 0.5, 0.5, 0.5], ["O", "32e", 0.2619, 0.2619, 0.2619]], "relaxed_in": "r²SCAN", "starting_structure": "one between the relaxed ZnAl2O4 and ZnGa2O4, both begun in the structure of ZnAl2O4, which is a measured one from the Crystallography Open Database"}, "ground_state": {"method": "r²SCAN", "program": "dft", "energy_above_hull_meV_per_atom": 2}, "notes_on_the_results": {"notes": ["The bowing is of the gap from near k = (0.56, 0.56, 0) to Γ, which is 6.14 eV in ZnAl2O4 and 4.40 in ZnGa2O4.", "The structure is the supercell's average, in ZnAl2O4's symmetry, and the atoms lie up to 0.07 Å from its sites. A learned potential took the relaxation's first steps, and DFT finished it."], "on_the_method": {"known_error": "In our tests on crystals other than halides to which it gave 4 to 6 eV, HSE06 missed 14 measured band gaps by 0.4 eV on average, nearly always too narrow, and 28 edges of absorption by as much, either way."}}, "run_times": {"this_property": ["r²SCAN single point, 6 runs (14 atoms): from 4 s (4×4×4 k-mesh, spin-polarised) to 17 s (4×4×4 k-mesh) on 4 vCPUs, summing to 50 s.", "r²SCAN relaxation, 2 runs (14 atoms, 4×4×4 k-mesh): 7 s (4 steps) and 11 s (5 steps) on 4 vCPUs.", "r²SCAN relaxation (112 atoms, 2×2×2 k-mesh, 4 steps): 49 s on 16 vCPUs (AMD EPYC).", "r²SCAN single point with band energies, 6 runs (14 atoms): from 4 s (4×4×4 k-mesh, bands at 32 k-points) to 10 s (4×4×4 k-mesh, bands at 2 k-points) on 4 vCPUs, summing to 37 s.", "r²SCAN single point with band energies (112 atoms, 1 k-point, bands at 13 k-points): 76 s on 16 vCPUs (AMD EPYC).", "The learned potential PET-MAD, first guess at the structure, which DFT may not use (14 atoms): 24 s on 4 vCPUs (AMD EPYC).", "The learned potential PET-MAD, relaxations of the shaken end members, with the choice of their supercell (112 atoms): 85 s on 4 vCPUs (AMD EPYC).", "HSE06 single point with band energies, 4 runs (14 atoms, bands at 2 k-points): from 12 s (4×4×4 k-mesh) to 21 s (2×2×2 k-mesh) on 16 vCPUs (AMD EPYC), summing to 68 s.", "icet and the learned potential PET-MAD, search for a special quasirandom structure, and its relaxation to start DFT from (112 atoms): 71 s on 4 vCPUs (AMD EPYC).", "r²SCAN+SOC single point with band energies, 2 runs (14 atoms, 2×2×2 k-mesh, bands at 2 k-points): 10 to 27 s each on 4 vCPUs (AMD EPYC).", "HSE06 single point with unfolded bands (112 atoms, 1 k-point, bands at 2 k-points): 15 min on 16 vCPUs (AMD EPYC).", "Together these used 5.3 vCPU-hours.", "Its runs, timed or not, include those on its pure end members."]}}